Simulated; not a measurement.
{"material": "amorphous SiO₂/largely crystalline HfO₂ with an oxide layer of 50% In and 50% Li", "family": "dipole layers between amorphous silica and largely crystalline hafnia", "design": {"dopant": "Li", "codopant": "In", "share": 50}, "added_cations_1e14_per_cm2": {"In": 3.63, "Li": 3.63}, "method": "Learned potentials made this structure. NEP89 quenched the two films, and PET-MAD relaxed them, and then, with every mass set to 25 u, melted the middle of the stack at 5000 K, held it at 3200 K for 4.5 ps, cooled it to 1400 K in 9 ps and then to 100 K, and relaxed it. r²SCAN at 500 eV (PAW, Γ point, dipole correction) then relaxed it for up to 12 steps, towards 0.12 eV/Å. Atoms tagged 0 stayed where the potentials put them, and those tagged 2 moved as one body. The undoped stacks' and crystalline oxides' values were calculated beforehand in the DFT code, with the same PAW files. A threshold shift is the vacuum step of a blank, which is the same stack with a layer of HfO₂, less this stack's.", "check_against_measurements": "This method missed its check: for six elements, differences between mean shifts were 0.32 V off, where 0.25 was allowed and predicting no change gives 0.44. That supports a large change's direction, and not its size. The other quantities are unchecked. No measured shift was compared for In. No measured shift was compared for Li.", "limits": "There is no silicon channel, gate metal or fixed charge, and the layer was put at the interface by hand. The potentials have no explicit long-range electrostatics. PET-MAD's energies favour large dipoles more than r²SCAN's do, so it probably exaggerates differences between layers. The slab's free faces can set its gap. The melt's height is fixed by an assumed volume for each oxide, which the added thickness mostly repeats.", "note": "This is one small glass. Its step scatters from glass to glass by 0.6 to 1.2 V, depending on the layer, so only the mean of many is a prediction. A state's shares are as the DFT code divides it among the atoms, and another division would give other shares.", "zero_of_the_shifts": "The blank only adds HfO₂ to HfO₂, which should shift nothing, yet its vacuum step lies 0.26 ± 0.05 V from that of the stack with no layer, for an unknown cause. So the zero of these shifts is unsure by about that much, and those from the blank were mostly more negative than the measured ones.", "threshold_shift_of_all_cells_V": {"mean": -0.662, "standard_error": 0.074, "cells": 127, "mean_from_the_stack_with_no_layer": -0.394}, "r2SCAN": {"vacuum_step_hafnia_less_silica_eV": -1.761, "slab_gap_eV": 3.878, "highest_filled_state_shares": {"Si": 0.02, "O": 0.94, "Hf": 0.01, "In": 0.02, "Li": 0.01}, "lowest_empty_state_shares": {"Si": 0.05, "O": 0.54, "Hf": 0.09, "In": 0.3, "Li": 0.01}, "threshold_shift_V": -0.381, "largest_force_left_eV_per_angstrom": 0.057, "dopants": {"In": {"effective_coordination_number": 4.7, "oxygen_bond_angstrom": 2.13, "share_of_its_oxygens_on_Si": 0.61, "share_of_its_oxygens_on_Hf": 0.5}, "Li": {"effective_coordination_number": 3.15, "oxygen_bond_angstrom": 1.987, "share_of_its_oxygens_on_Si": 0.85, "share_of_its_oxygens_on_Hf": 0.46}}, "Si_O_Si_bridges": 38, "oxygens_on_one_Si": 20, "O_O_bonds": 0}, "structure_from_the_learned_potentials": {"cell_angstrom": [10.5, 10.5, 28.0], "elements": "Si Si O O O Si O Si Si O O Si O O Si O O O O O O Si O O Si Si Si Si O O O Si O O O O Si O Si O O O O O Si O O O Si O O Si O Si O O Si O O O Si O Si O O O O O Si O Si O Hf O Hf O O O O O O O O O Hf Hf Hf Hf O O O O O O O Hf Hf Hf O O O O O Hf Hf O O O O Hf O Hf O O O Hf O Hf Hf O Hf O O Hf O O O O Hf Hf Hf O Hf O O O O O Hf O Hf O O O In Li Li O O In O O O O In In Li O Li O", "tags": "1101001110111000010010110100001001100010000000110111110001011111001110111111111111212121212221121122212222212222121221221212122121211121211112221111111111111111", "positions_angstrom": [[8.017, 2.194, 14.207], [5.699, 7.496, 9.38], [6.332, 1.3, 5.071], [1.46, 1.892, 11.047], [5.314, 8.679, 8.279], [4.929, 1.329, 5.925], [0.031, 0.602, 12.837], [8.724, 4.649, 10.216], [7.871, 7.572, 15.461], [9.841, 3.925, 6.798], [2.312, 2.117, 13.48], [9.165, 0.573, 11.91], [9.909, 3.722, 10.964], [1.359, 10.039, 5.318], [8.41, 9.022, 7.265], [3.289, 8.158, 5.498], [5.456, 6.79, 6.294], [7.488, 4.539, 11.298], [3.045, 9.826, 7.511], [9.927, 9.384, 6.836], [4.494, 6.54, 9.892], [8.284, 3.799, 7.26], [2.453, 10.233, 12.345], [8.562, 6.182, 13.178], [10.483, 0.13, 5.963], [7.61, 4.956, 12.913], [7.74, 1.018, 5.846], [6.879, 6.454, 6.989], [4.402, 2.863, 6.005], [0.426, 1.409, 6.833], [0.629, 8.48, 17.286], [3.821, 6.833, 6.277], [3.861, 0.31, 5.235], [1.268, 9.208, 14.833], [9.171, 1.598, 15.196], [8.003, 7.577, 6.66], [0.567, 2.962, 7.225], [3.082, 6.84, 7.756], [0.148, 2.443, 10.288], [7.867, 2.301, 6.832], [8.279, 9.181, 8.857], [9.19, 0.723, 5.092], [6.716, 6.516, 8.608], [3.444, 5.372, 5.651], [4.472, 10.071, 8.284], [1.948, 3.514, 6.65], [4.036, 9.208, 14.546], [4.286, 0.091, 9.831], [2.856, 9.693, 5.881], [5.996, 9.613, 16.239], [9.535, 1.252, 10.479], [3.35, 5.784, 8.944], [6.503, 8.24, 10.595], [4.459, 9.948, 15.883], [8.104, 3.951, 8.852], [0.556, 2.949, 8.843], [3.469, 4.04, 6.6], [8.337, 3.741, 13.805], [7.447, 10.14, 6.627], [6.776, 0.368, 10.291], [5.309, 0.645, 11.003], [5.286, 10.346, 12.417], [2.171, 3.81, 13.675], [8.048, 1.316, 12.819], [3.98, 4.497, 8.105], [5.157, 0.792, 7.459], [2.045, 5.437, 9.717], [8.658, 9.555, 11.522], [1.583, 1.056, 12.422], [7.414, 4.981, 6.564], [7.575, 9.449, 10.276], [9.467, 6.057, 10.165], [4.713, 6.056, 14.331], [2.176, 0.538, 19.009], [6.88, 9.725, 17.986], [0.768, 3.369, 17.295], [5.667, 8.834, 19.268], [5.862, 3.13, 19.222], [2.358, 8.437, 19.235], [8.616, 8.751, 14.593], [6.034, 5.698, 18.803], [9.401, 3.104, 19.268], [2.348, 9.501, 22.92], [3.38, 6.014, 17.978], [2.346, 2.817, 21.395], [0.51, 4.422, 18.95], [5.845, 8.066, 21.4], [9.635, 7.15, 17.706], [4.096, 6.662, 20.914], [4.352, 1.09, 15.681], [9.348, 9.497, 22.925], [7.596, 9.184, 21.107], [2.345, 1.441, 22.867], [9.454, 8.523, 19.262], [7.528, 3.593, 17.165], [4.098, 0.152, 22.492], [2.454, 7.575, 17.238], [5.874, 2.246, 17.077], [2.346, 6.691, 22.87], [0.596, 9.184, 21.104], [0.599, 6.664, 20.913], [0.895, 7.527, 12.457], [0.596, 3.934, 21.102], [5.846, 2.818, 21.395], [7.597, 0.15, 22.493], [2.344, 4.249, 22.921], [7.595, 6.664, 20.914], [5.188, 0.717, 18.2], [4.095, 1.413, 20.911], [7.597, 5.401, 22.493], [0.599, 1.412, 20.909], [9.347, 2.817, 21.394], [4.191, 3.646, 17.17], [5.848, 4.246, 22.924], [2.392, 3.883, 19.385], [4.096, 5.401, 22.495], [7.598, 1.413, 20.91], [2.348, 8.521, 13.379], [0.597, 5.4, 22.492], [9.347, 6.688, 22.867], [0.636, 9.806, 18.885], [4.097, 3.935, 21.106], [3.563, 9.333, 17.134], [9.347, 8.067, 21.399], [0.959, 5.94, 17.488], [4.1, 9.187, 21.103], [9.346, 1.437, 22.863], [7.936, 8.217, 17.052], [2.348, 8.067, 21.397], [3.877, 10.107, 19.149], [0.597, 0.152, 22.491], [8.97, 6.41, 15.889], [4.335, 4.653, 19.018], [9.24, 5.613, 18.879], [5.846, 9.495, 22.929], [3.98, 7.19, 12.999], [9.347, 4.247, 22.922], [10.248, 0.336, 17.391], [2.393, 4.549, 16.436], [2.977, 6.472, 15.559], [7.517, 4.49, 18.947], [5.848, 1.435, 22.862], [7.597, 3.935, 21.105], [5.844, 6.686, 22.87], [10.049, 10.08, 15.409], [9.405, 7.825, 12.872], [9.718, 5.184, 14.592], [7.558, 1.065, 17.594], [6.007, 4.934, 13.235], [0.788, 5.893, 11.22], [6.379, 7.069, 15.011], [1.122, 4.21, 14.853], [3.595, 4.162, 14.482], [5.03, 2.165, 11.588], [9.343, 2.217, 17.279], [4.778, 1.506, 13.65], [5.598, 3.966, 11.393], [1.916, 4.543, 12.323], [5.335, 8.69, 13.166], [6.519, 2.121, 14.87]]}, "structure_after_r2SCAN": {"cell_angstrom": [10.5, 10.5, 28.0], "elements": "Si Si O O O Si O Si Si O O Si O O Si O O O O O O Si O O Si Si Si Si O O O Si O O O O Si O Si O O O O O Si O O O Si O O Si O Si O O Si O O O Si O Si O O O O O Si O Si O Hf O Hf O O O O O O O O O Hf Hf Hf Hf O O O O O O O Hf Hf Hf O O O O O Hf Hf O O O O Hf O Hf O O O Hf O Hf Hf O Hf O O Hf O O O O Hf Hf Hf O Hf O O O O O Hf O Hf O O O In Li Li O O In O O O O In In Li O Li O", "tags": "1101001110111000010010110100001001100010000000110111110001011111001110111111111111212121212221121122212222212222121221221212122121211121211112221111111111111111", "positions_angstrom": [[7.779, 2.033, 14.143], [5.674, 7.477, 9.366], [6.332, 1.3, 5.071], [1.371, 1.771, 10.987], [5.314, 8.679, 8.279], [4.929, 1.329, 5.925], [-0.103, 0.576, 12.791], [8.64, 4.603, 10.251], [7.635, 7.343, 15.299], [9.841, 3.925, 6.798], [2.238, 1.916, 13.402], [9.055, 0.544, 11.847], [9.868, 3.682, 10.962], [1.359, 10.039, 5.318], [8.41, 9.022, 7.265], [3.289, 8.158, 5.498], [5.456, 6.79, 6.294], [7.374, 4.391, 11.275], [3.045, 9.826, 7.511], [9.927, 9.384, 6.836], [4.475, 6.522, 9.884], [8.284, 3.799, 7.26], [2.238, 10.022, 12.229], [8.266, 6.066, 13.182], [10.483, 0.13, 5.963], [7.367, 4.805, 12.888], [7.74, 1.018, 5.846], [6.879, 6.454, 6.989], [4.402, 2.863, 6.005], [0.426, 1.409, 6.833], [0.3, 8.232, 17.165], [3.821, 6.833, 6.277], [3.861, 0.31, 5.235], [1.046, 9.064, 14.769], [8.908, 1.387, 15.127], [8.003, 7.577, 6.66], [0.567, 2.962, 7.225], [3.082, 6.84, 7.756], [0.082, 2.396, 10.252], [7.867, 2.301, 6.832], [8.279, 9.181, 8.857], [9.19, 0.723, 5.092], [6.716, 6.516, 8.608], [3.444, 5.372, 5.651], [4.472, 10.071, 8.284], [1.948, 3.514, 6.65], [3.794, 9.024, 14.457], [4.221, 0.053, 9.819], [2.856, 9.693, 5.881], [5.712, 9.352, 16.185], [9.424, 1.246, 10.423], [3.333, 5.778, 8.937], [6.477, 8.188, 10.594], [4.188, 9.714, 15.826], [8.104, 3.951, 8.852], [0.556, 2.949, 8.843], [3.469, 4.04, 6.6], [8.09, 3.6, 13.798], [7.447, 10.14, 6.627], [6.702, 0.302, 10.299], [5.23, 0.556, 11.013], [5.141, 10.228, 12.407], [2.045, 3.611, 13.588], [7.885, 1.232, 12.723], [3.98, 4.497, 8.105], [5.157, 0.792, 7.459], [2.012, 5.428, 9.678], [8.625, 9.505, 11.477], [1.456, 0.894, 12.338], [7.414, 4.981, 6.564], [7.527, 9.402, 10.258], [9.352, 6.024, 10.244], [4.46, 5.886, 14.238], [1.863, 0.202, 18.923], [6.601, 9.425, 17.92], [0.43, 3.128, 17.174], [5.347, 8.496, 19.161], [5.508, 2.818, 19.13], [2.01, 8.094, 19.129], [8.387, 8.545, 14.475], [5.664, 5.394, 18.72], [9.059, 2.797, 19.168], [1.988, 9.088, 22.799], [3.034, 5.693, 17.843], [1.986, 2.404, 21.273], [0.157, 4.135, 18.843], [5.486, 7.653, 21.279], [9.321, 6.87, 17.585], [3.737, 6.25, 20.793], [4.109, 0.858, 15.652], [8.988, 9.085, 22.804], [7.236, 8.772, 20.986], [1.986, 1.028, 22.746], [9.098, 8.213, 19.157], [7.173, 3.34, 17.098], [3.739, -0.261, 22.37], [2.121, 7.304, 17.123], [5.551, 1.951, 17.029], [1.987, 6.279, 22.748], [0.237, 8.772, 20.983], [0.24, 6.251, 20.792], [0.673, 7.314, 12.468], [0.236, 3.522, 20.98], [5.487, 2.405, 21.273], [7.238, -0.262, 22.372], [1.984, 3.837, 22.8], [7.235, 6.252, 20.792], [4.89, 0.396, 18.158], [3.736, 1.001, 20.789], [7.237, 4.988, 22.372], [0.239, 1.0, 20.788], [8.987, 2.404, 21.273], [3.848, 3.341, 17.108], [5.488, 3.833, 22.802], [2.028, 3.592, 19.293], [3.736, 4.988, 22.374], [7.238, 1.0, 20.789], [2.124, 8.348, 13.323], [0.238, 4.988, 22.371], [8.987, 6.275, 22.746], [0.3, 9.518, 18.808], [3.737, 3.522, 20.985], [3.263, 9.051, 17.033], [8.987, 7.654, 21.277], [0.636, 5.688, 17.41], [3.74, 8.775, 20.982], [8.987, 1.024, 22.742], [7.666, 7.975, 16.906], [1.988, 7.655, 21.276], [3.57, 9.762, 19.048], [0.238, -0.261, 22.369], [8.699, 6.164, 15.774], [3.975, 4.348, 18.928], [8.884, 5.325, 18.751], [5.486, 9.082, 22.807], [3.756, 7.016, 12.904], [8.988, 3.835, 22.8], [9.91, 0.078, 17.352], [2.11, 4.287, 16.359], [2.689, 6.27, 15.439], [7.164, 4.219, 18.88], [5.488, 1.022, 22.74], [7.238, 3.522, 20.983], [5.484, 6.274, 22.748], [9.787, 9.839, 15.362], [9.189, 7.647, 12.728], [9.505, 4.986, 14.484], [7.232, 0.791, 17.526], [5.756, 4.762, 13.132], [0.729, 5.74, 11.177], [6.114, 6.902, 14.88], [0.918, 3.968, 14.703], [3.418, 3.948, 14.464], [4.93, 2.062, 11.589], [8.994, 1.955, 17.188], [4.549, 1.371, 13.623], [5.429, 3.842, 11.33], [1.883, 4.361, 12.232], [5.163, 8.544, 13.153], [6.282, 1.922, 14.792]]}, "run_times": ["melt and quench of 2 cells with the learned potential PET-MAD, 64 runs (160 atoms): 4,083 to 8,524 s each on 4 vCPUs (AMD EPYC).", "r²SCAN relaxation, 127 runs (160 atoms): 105 to 904 s each on 16 vCPUs (AMD EPYC, Intel Xeon).", "HSE06 single point, 4 runs (160 atoms): 442 to 1,433 s each on 16 vCPUs (AMD EPYC, Intel Xeon)."]}